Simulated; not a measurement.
{"formula": "KMg2Cd2As3", "space_group": "R-3m", "property": "spin–orbit splittings at the band edges", "method": {"name": "r²SCAN with spin–orbit coupling", "program": "dft", "known_error": "In our tests on 11 semiconductors with no atom heavier than tellurium, r²SCAN's split-off energies were typically 5% under the measured ones (in Carrier and Wei, arXiv:cond-mat/0403409), while its gaps are usually too narrow, and its spin splittings have had only one test against measurement (Sakano et al., arXiv:1205.3005)."}, "notes": ["The bands, and so the gap, were made self-consistent with spin–orbit coupling, with no atom moved.", "The crystal has an inversion, which with time reversal keeps every level twofold, so no band's spins are split."], "caution": "The crystal's structure or ground state is in some doubt; see the notes after the results.", "structure": {"cell": {"a": 4.43, "c": 35.609}, "sites": [["K", "3a", 0, 0, 0], ["Mg", "6c", 0, 0, 0.1984], ["Cd", "6c", 0, 0, 0.4116], ["As", "3b", 0, 0, 0.5], ["As", "6c", 0, 0, 0.2711]], "relaxed_in": "r²SCAN+rVV10", "starting_structure": "a calculated one, made by putting other elements into a structure from the Materials Project or the Crystallography Open Database and relaxing it with the learned potential PET-OMat"}, "values": {"r²SCAN_gap_without_the_coupling_eV": 0.66, "r²SCAN_gap_with_the_coupling_eV": 0.57, "valence_top_at": "Γ", "conduction_bottom_at": "Γ", "valence_spin_splitting_meV": 0, "valence_spin_splitting_coefficient_α_eV_Å": 0, "conduction_spin_splitting_meV": 0, "conduction_spin_splitting_coefficient_α_eV_Å": 0}, "ground_state": {"method": "r²SCAN+rVV10", "program": "dft", "energy_above_hull_meV_per_atom": 0, "magnetic_order": "none"}, "notes_on_the_results": {"notes": ["Without the coupling, neither edge is a threefold level that lies clear of the other bands, so no split-off energy is given.", "The remaining notes are on the crystal's structure and ground state.", "At its size, the gap in r²SCAN+rVV10 is typically 20 to 40% too narrow, by our tests, and can be under half the real one."]}, "run_times": {"this_property": ["r²SCAN single point, 2 runs (8 atoms): 6 s (50 k-points) and 10 s (242 k-points) on 4 vCPUs (Intel Xeon).", "r²SCAN single point with band energies, 2 runs (8 atoms, 121 k-points): 9 s (bands at 3 k-points) and 20 s (bands at 88 k-points) on 4 vCPUs (Intel Xeon).", "r²SCAN+SOC single point with band energies (8 atoms, 100 k-points, with a search for the band edges over many further k-points): 21 s on 16 vCPUs (Intel Xeon).", "Together these used 8.6 vCPU-minutes."]}}